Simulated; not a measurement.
{"formula": "Y4AgAu2", "space_group": "R-3m", "property": "optical response and colour of a metal", "method": {"name": "r²SCAN", "program": "dft", "known_error": "In our tests on 21 metals, its reflectance near 633 nm missed the measured one by 4 percentage points in the median, but by 19 to 28 in copper, TiN and AuAl₂, and in an earlier test by 38 in VN."}, "notes": ["The spectrum is that of independent particles, without local fields or spin–orbit coupling. The free electrons' damping isn't calculated, but taken as 0.1 eV. The transitions between bands are smeared by 0.1 eV, and their lifetimes, which would smooth peaks and dips, are left out.", "A reflectance is a flat surface's at normal incidence, and the colour is that of its mirror reflection in daylight. They and ε are means over polarisations. The film is free-standing and has that mean ε, and the sunlight is AM1.5G. The sphere is far smaller than the wavelength, and a value for a range is a mean over photon energy.", "r²SCAN puts the filled d bands of Au too high, so any transitions from them begin too low, in a true metal by some tenths of an eV.", "The lowest plasmon is taken as the first energy at which ε₁ rises through zero with an ε₂ under 2, or under 5 if that zero is sharp. The strongest peak of energy loss can lie far higher. Over 8 eV ε₁ often grazes zero, so the plasmon can be many eV wide, and another zero could have counted. Its energy hasn't been tested against measurement."], "values": {"unscreened_plasma_energy_of_free_electrons_eV": 2.79, "least_unscreened_plasma_energy_over_polarisations_eV": 2.41, "polarisation_of_plasmon_and_onset": "across c", "lowest_plasmon_eV": 11.9, "interband_onset_eV": null, "reflectance_percent": {"450 nm": 30, "550 nm": 43, "633 nm": 57, "650 nm": 59}, "permittivity_at_633_nm": {"ε1": -5.3, "ε2": 7.1}, "interband_ε2": {"0.5 eV": 79, "0.75 eV": 58, "1 eV": 35, "1.25 eV": 21, "1.5 eV": 13, "2 eV": 6.6, "3 eV": 5.3, "5 eV": 6.3}, "plasmonic_quality_−ε1/ε2_at_633_nm": 0.75, "colour_CIELAB": {"L*": 72, "a*": 5, "b*": 17, "C*": 18}, "sunlight_absorbed_by_an_opaque_piece_percent": 42, "daylight_through_a_10_nm_film_percent": 53, "width_of_hyperbolic_range_eV": 0.0, "absorption_of_a_small_sphere_in_water_um2_per_um3": {"400 to 700 nm": 33, "700 to 1350 nm": 6.8}, "mean_interband_ε2_from_800_to_2500_nm": 38}, "structure": {"cell": {"a": 5.04, "c": 24.556}, "sites": [["Y", "6c", 0, 0, 0.1265], ["Y", "6c", 0, 0, 0.3774], ["Ag", "3a", 0, 0, 0], ["Au", "6c", 0, 0, 0.2474]], "relaxed_in": "r²SCAN", "starting_structure": "a calculated one from the Alexandria database"}, "ground_state": {"method": "r²SCAN", "program": "dft", "energy_above_hull_meV_per_atom": 94, "magnetic_order": "none"}, "notes_on_the_results": {"notes": ["The free electrons' plasma energy is 2.79 eV (3.0 across c and 2.4 along c). The plasmon is given for light polarised across c, where the crystal conducts best. That polarisation's ε₁ first rises through zero at 2.61 eV, but with an ε₂ of 5.6 that is too damped to count as a plasmon. The lowest zero that is sharp, or has little loss, is the plasmon at 11.90 eV.", "Up to 8 eV, the mean ε₂ of the transitions between bands has a local peak of 9.2 at 4.4 eV. For light polarised across c, the ε₂ of the transitions between bands is already over 1 at 0.3 eV, the lowest energy that is looked at, so no onset is given. A clear window, in which it stays under 1 just above the plasmon, is looked for only where the plasmon lies under 5 eV.", "At 633 nm, depending on the polarisation, it reflects 58% across c and 55% along c, a contrast of 3 points.", "Between 0.5 and 5 eV, a small sphere of it in water absorbs with its most prominent peak at 2.48 eV, where its cross-section for each volume is 38 μm² per μm³ and ε is −0.93 + 5.5i. By 5 eV that cross-section has risen further, to 59. The sphere's plasmon needs ε₁ near −3.5 and a small ε₂.", "From 0.46 eV to 0.70 eV, ε₁ is negative for one polarisation and positive for another. But to count as hyperbolic it has to be larger in size than ε₂ in both, and no such range is 0.05 eV wide. Within that stretch it comes nearest at 0.60 eV, where ε is −35 + 68i across c and 7.5 + 75i along c."]}, "run_times": {"this_property": ["r²SCAN single point with independent-particle optics (7 atoms, 392 k-points, 121 bands, k·p interpolation between the k-points): 1.9 min on 4 vCPUs (Intel Xeon)."]}}